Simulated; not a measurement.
{"formula": "Ti6PdBi2", "space_group": "P-62m", "property": "electric field gradients and quadrupole couplings", "method": {"name": "r²SCAN", "program": "our DFT code", "known_error": "In our tests on 74 crystals, none a known magnet or with a U, 83 quadrupole couplings lay typically 10% from the measured ones, but small ones can be far off, and in four salts with nearly degenerate d orbitals Fe's Mössbauer splittings were mostly 1.6 to 3 times too large."}, "notes": ["The gradients are for atoms at rest. Vzz is the tensor's principal value of largest size. A coupling is the size of eQVzz/h, for the isotope's tabulated quadrupole moment Q (Stone, IAEA, INDC(NDS)-0833, 2021, and for Bi arXiv:2503.19488). A site's number counts its element's sites in the structure's order. The gradients are calculated with harder PAW data than usual, which can change the gradients at elements other than Bi by about a tenth.", "Spin–orbit coupling is left out, which can move the gradients at and beside Bi. In our tests it moved some heavy elements' by next to nothing, and Bi's in Bi₂Se₃ by over half.", "The gradient at Pd is what is left of large parts that cancel. In our repeats of gradients over 0.3 × 10²¹ V/m² that passed our other checks, our DFT code's and VASP's sizes differed by over a quarter at 3 of 36 sites of Pd and 12 of 55 of Pt."], "caution": "Some of these results are doubtful; see the notes after them.", "values": {"sites": {"Ti1": {"Vzz_1e21_V_per_m2": -3.58, "asymmetry": 0.74, "isotope": "49Ti", "quadrupole_coupling_size_MHz": 21.4, "highest_NQR_line_MHz": 4.32}, "Ti2": {"Vzz_1e21_V_per_m2": -1.66, "asymmetry": 0.47, "isotope": "49Ti", "quadrupole_coupling_size_MHz": 9.94, "highest_NQR_line_MHz": 2.08}, "Pd": {"Vzz_1e21_V_per_m2": 12.5, "asymmetry": 0.06, "isotope": "105Pd", "quadrupole_coupling_size_MHz": 199, "highest_NQR_line_MHz": 59.7}, "Bi": {"Vzz_1e21_V_per_m2": 14.9, "asymmetry": 0.15, "Vzz_axis": "along c", "isotope": "209Bi", "quadrupole_coupling_size_MHz": 152, "highest_NQR_line_MHz": 25.3}}}, "structure": {"cell": {"a": 7.453, "c": 3.554}, "sites": [["Ti", "3f", 0.3906, 0, 0], ["Ti", "3g", 0.7549, 0, 0.5], ["Pd", "1a", 0, 0, 0], ["Bi", "2d", "1/3", "2/3", 0.5]], "relaxed_in": "r²SCAN", "starting_structure": "a calculated one from the Open Quantum Materials Database"}, "ground_state": {"method": "r²SCAN", "program": "our DFT code", "energy_above_hull_meV_per_atom": 82, "magnetic_order": "antiferromagnetic"}, "notes_on_the_results": {"notes": ["By Löwdin's projections, Bi's p orbital along the axis of Vzz holds 1.23 electrons, and the two across it 1.33 each on average. These counts move charge from anions to cations, so they compare only between sites with like neighbours, and to about 0.03 electron. In our tests an imbalance of under 0.2 electron followed the gradient poorly.", "At Ti1, Ti2 and Pd, a coarser mesh of k-points may change the gradient by up to a quarter, or by 0.04 × 10²¹ V/m² where it is small.", "The gradients are those of the magnetic state, whose order, uneven filling of the orbitals or slight distortion can give a site a gradient or an asymmetry that the structure's symmetry forbids. Where it makes a site's atoms differ, the largest is given. Vzz runs from −3.58 to −3.31 at Ti1 and from −1.66 to −1.53 at Ti2. An NQR line leaves out the hyperfine field of that order, which would split it.", "The remaining notes are on the crystal's structure and ground state.", "Only some starts reach its moments, and DFT often gives such a metal moments that the real one lacks, so this one's may not be real.", "In its magnetic order, a distortion strains the crystal by up to 0.6% and shifts atoms by up to 0.02 Å, which is averaged out in the structure that is given."]}, "run_times": {"this_property": ["Our DFT code, r²SCAN single point with electric field gradients, 2 runs (18 atoms, spin-polarised, 800 eV cutoff): 3.6 min (245 k-points) and 10 min (600 k-points) on 16 vCPUs (AMD EPYC).", "Our DFT code, r²SCAN single point (18 atoms, 512 k-points, spin-polarised): 3.1 min on 16 vCPUs (AMD EPYC).", "Together these used 4.6 vCPU-hours."]}}